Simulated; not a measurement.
{"reaction": "Li(OtBu) → Li(OH) + Me2C=CH2", "what": "Loss of an alkene from OtBu in (tert-butoxo)lithium, in the gas", "ligands": {"OtBu": "tert-butoxo", "OH": "hydroxo"}, "about": "Each species is calculated as one uncharged molecule in vacuum, in its lowest form found, whatever its form in a real solid, liquid or vapour. Molecules are chosen to fill series, and some have never been made.", "series": ["Loss of an alkene from OtBu in M(OtBu), in the gas", "Loss of an alkene from X in LiX, in the gas"], "method": {"program": "The DFT code, in Gaussian basis sets, with all electrons and scalar relativity (X2C).", "structures": "Shapes, conformers and spins were searched with the learned potential OrbMol-v2. The lowest few of each spin were then relaxed in PBE0-D3(BJ), which also gave the harmonic vibrations. That used x2c-TZVPPall on C and H, and the energies' basis on other atoms.", "energies": "Single points on those structures, each with a search for lower electronic states, in x2c-TZVPPall (quadruple zeta from K on) with added diffuse functions, and with no counterpoise correction. Open shells are unrestricted, and so is a singlet where that lowers it. Each species has the spin that is lowest in ωB97M-V, which is the main method. ωB97M(2) is a double hybrid.", "CCSD(T)": "On restricted Hartree–Fock orbitals, in x2c-TZVPPall, plus MP2's change on going to x2c-QZVPPall with added diffuse functions. Hf to Hg instead have cc-pwCVTZ-PP and cc-pwCVQZ-PP, with core potentials. The valence is correlated, with any shells just under it, and the rest is frozen. It isn't extrapolated to a complete basis.", "thermal_terms": "An ideal gas at 1 bar, of rigid rotors with PBE0-D3(BJ)'s unscaled harmonic vibrations. The entropy of modes under about 100 cm⁻¹ is damped by Grimme's formula. Only one conformer counts, so entropies and free energies of floppy molecules are rough. All the methods share these terms, and the spin–orbit shift.", "charges_and_bond_orders": "Intrinsic charges and spin populations come from the DFT code's own form of intrinsic atomic orbitals, and bond orders are Wiberg–Mayer indices in similar orbitals.", "spin_orbit_coupling": "Only degenerate radicals' first-order lowering is counted, from their PBE0 orbitals, or for a free atom from the DFT code's built-in PBE atom."}, "check_against_measurements": "This kind of step is unchecked, as the check had no such case. On 16 measured enthalpies of reductive elimination (of H2, CH4, SiH4 or a halogen, mostly from groups 13 and 14), ωB97M-V is off by a mean of 11 kJ/mol (3.7%), and passes the marks that were set beforehand.", "check_of_the_search": "Of 139 random reactions that were searched again, with 2.5 times the effort and other random starts, 0 of 263 species and 2 of 32 saddles came out over 4 kJ/mol lower. The largest fall in a barrier was 41 kJ/mol (13%). The reaction enthalpies moved by a mean of 0.1 kJ/mol (0.04%). That leaves out 1 whose repeat hadn't ended.", "products_less_reactants": {"enthalpy_at_298_K_kJ_per_mol": {"ωB97M-V": 64.6, "PBE0-D3(BJ)": 71.3, "r²SCAN-D4": 69.3, "ωB97M(2)": 67.1, "CCSD(T)": 63.8}, "agreement": "The 5 values agree on its sign. They span 8 kJ/mol, or 12% of ωB97M-V's.", "its_parts_kJ_per_mol": {"ωB97M-V electronic energy": 72.3, "spin–orbit shift": 0.0, "PBE0-D3(BJ) zero-point energy": -12.2, "heating to 298 K": 4.5}, "PBE0-D3(BJ)_entropy_at_298_K_J_per_mol_K": 164, "ωB97M-V_Gibbs_energy_at_1_bar_kJ_per_mol": {"298 K": 16, "500 K": -18, "700 K": -52}, "D3(BJ)_dispersion's_part_of_PBE0's_value_kJ_per_mol": 7.9}, "barrier": {"path": "One step, in the reactant's spin, in which a hydrogen moves from the alkyl group's second carbon to the ligand's donor atom, whose bond to that group breaks. No other mechanism was searched, and one may be faster.", "search": "It's the lowest found in 16 tries with the learned potential OrbMol-v2, refined in PBE0-D3(BJ). Only the potential's own saddle, which lies close by, was followed downhill to both sides.", "check_against_measurements": "This kind of step is unchecked, as the check had no such case. A check on 9 measured activation energies (of β-hydride elimination from alkyls of B, Al and Ga, and of the decay of SiH4, Si2H6 and GeH4) missed its marks, as only 5 gave a saddle in PBE0. With ωB97M-V added for such saddles, 9 of the same cases give one, and ωB97M-V is off by a mean of 10 kJ/mol (6.3%), and most on Si2H6, whose saddle lies under its products. Its changes between like molecules are 83% off, and too few are clear for a verdict.", "from_the_separate_reactants_to_the_saddle_without_tunnelling": {"enthalpy_at_298_K_kJ_per_mol": {"ωB97M-V": 243.2, "PBE0-D3(BJ)": 235.8, "r²SCAN-D4": 235.3, "ωB97M(2)": 247.0, "CCSD(T)": 245.6}, "agreement": "The 5 values agree on its sign. They span 12 kJ/mol, or 5% of ωB97M-V's.", "its_parts_kJ_per_mol": {"ωB97M-V electronic energy": 262.6, "spin–orbit shift": 0.0, "PBE0-D3(BJ) zero-point energy": -19.2, "heating to 298 K": -0.2}, "PBE0-D3(BJ)_entropy_at_298_K_J_per_mol_K": 11, "ωB97M-V_Gibbs_energy_at_1_bar_kJ_per_mol": {"298 K": 240, "500 K": 238, "700 K": 235}, "D3(BJ)_dispersion's_part_of_PBE0's_value_kJ_per_mol": -2.3}, "saddle_in_PBE0-D3(BJ)": {"imaginary_wavenumber_cm⁻¹": 1229, "breaking": [{"bond": "C–H", "length_Å": 1.601, "order": 0.36}, {"bond": "O–C", "length_Å": 1.51, "order": 0.83}], "forming": [{"bond": "O–H", "length_Å": 1.113, "order": 0.48}], "moving_hydrogen's_intrinsic_charge_e": 0.32, "centre's_intrinsic_charge_e": 0.89, "atoms_Å": "Li 0.000 0.000 0.000; C 0.984 -3.403 0.510; C 0.600 -2.091 1.159; C 1.715 -1.055 1.011; C 0.020 -2.182 2.535; O -0.609 -1.555 0.430; H 1.871 -3.823 0.990; H 1.187 -3.287 -0.559; H 0.163 -4.111 0.623; H 1.458 -0.127 1.548; H 2.641 -1.405 1.466; H 1.968 -0.831 -0.041; H 0.462 -1.496 3.260; H -0.021 -3.193 2.939; H -1.044 -1.683 1.446"}}, "rates": {"method": "Transition-state theory for this one path, with no tunnelling or recrossing. It's capped where the step or its reverse would outrun the collisions of hard spheres 5 Å across. It's the forward rate alone, in the high-pressure limit, so a small molecule at a reactor's pressure can be far slower, and a surface far faster. The rates aren't checked against measurements, and an error of 10 kJ/mol changes one 8-fold at 300 °C. The methods share their entropies, whose error can be tenfold too, and isn't in the spread.", "200 °C": {"log10_of_the_rate_per_s": {"ωB97M-V": -13.3, "PBE0-D3(BJ)": -12.5, "r²SCAN-D4": -12.4, "ωB97M(2)": -13.7, "CCSD(T)": -13.5}, "spread_across_methods_in_powers_of_ten": 1.3, "in_ωB97M-V": {"set_by": "the saddle", "ΔH_kJ_per_mol": 243, "log10_of_the_prefactor_of_exp(−ΔH/RT)_per_s": 13.6}}, "300 °C": {"log10_of_the_rate_per_s": {"ωB97M-V": -8.5, "PBE0-D3(BJ)": -7.8, "r²SCAN-D4": -7.8, "ωB97M(2)": -8.9, "CCSD(T)": -8.7}, "spread_across_methods_in_powers_of_ten": 1.1, "in_ωB97M-V": {"set_by": "the saddle", "ΔH_kJ_per_mol": 244, "log10_of_the_prefactor_of_exp(−ΔH/RT)_per_s": 13.7}}, "400 °C": {"log10_of_the_rate_per_s": {"ωB97M-V": -5.1, "PBE0-D3(BJ)": -4.6, "r²SCAN-D4": -4.5, "ωB97M(2)": -5.4, "CCSD(T)": -5.3}, "spread_across_methods_in_powers_of_ten": 0.9, "in_ωB97M-V": {"set_by": "the saddle", "ΔH_kJ_per_mol": 244, "log10_of_the_prefactor_of_exp(−ΔH/RT)_per_s": 13.8}}}, "species": [{"species": "Li(OtBu)", "name": "(tert-butoxo)lithium", "formula": "C4H9LiO", "spin": "singlet", "starts_relaxed": {"by the learned potential": 24, "by DFT, until clearly higher": 1}, "in_PBE0-D3(BJ)": {"bonds_to_the_centre": [{"ligand": "OtBu", "count": 1, "distances_Å": {"Li–O": 1.584}, "bond_order": 0.26, "relaxed_force_constant_N_per_m": 258, "ligand's_intrinsic_charge_e": -0.93}], "centre's_charge_e": {"intrinsic": 0.93, "Bader": 0.91}, "dipole_moment_D": 5.51, "highest_filled_level_eV": -5.86, "orbital_gap_eV": 4.82, "zero_point_energy_kJ_per_mol": 329.5, "entropy_at_298_K_J_per_mol_K": 337, "strongest_harmonic_infrared_bands_[cm⁻¹,km/mol]": [[115, 139], [1126, 102], [1291, 290], [3029, 89], [3115, 235]], "atoms_Å": "Li 0.000 0.000 0.000; C 2.022 -2.996 1.031; C 1.778 -1.641 1.702; C 3.119 -0.927 1.892; C 1.132 -1.867 3.071; O 0.951 -0.876 0.916; H 2.678 -3.639 1.624; H 2.479 -2.845 0.051; H 1.070 -3.512 0.888; H 2.956 0.044 2.367; H 3.811 -1.504 2.512; H 3.587 -0.756 0.920; H 0.950 -0.906 3.557; H 1.760 -2.475 3.729; H 0.171 -2.373 2.946"}}, {"species": "Li(OH)", "name": "hydroxolithium", "formula": "HLiO", "spin": "singlet", "starts_relaxed": {"by the learned potential": 8, "by DFT, until clearly higher": 3}, "in_PBE0-D3(BJ)": {"bonds_to_the_centre": [{"ligand": "OH", "count": 1, "distances_Å": {"Li–O": 1.579}, "bond_order": 0.28, "relaxed_force_constant_N_per_m": 267, "ligand's_intrinsic_charge_e": -0.94}], "centre's_charge_e": {"intrinsic": 0.94, "Bader": 0.91}, "dipole_moment_D": 4.5, "highest_filled_level_eV": -6.29, "orbital_gap_eV": 5.39, "zero_point_energy_kJ_per_mol": 33.9, "entropy_at_298_K_J_per_mol_K": 211, "strongest_harmonic_infrared_bands_[cm⁻¹,km/mol]": [[326, 271], [958, 176], [4064, 37]], "atoms_Å": "Li 0.000 0.000 0.000; O -0.217 1.065 -1.145; H -0.348 1.704 -1.832"}}, {"species": "Me2C=CH2", "name": "isobutene", "formula": "C4H8", "smiles": "C=C(C)C", "spin": "singlet"}], "run_times": ["search over shapes, conformers and spins, with the learned potential OrbMol-v2, 3 runs (3 to 15 atoms): 13 to 25 s each on 4 vCPUs (AMD EPYC, Intel Xeon).", "PBE0-D3(BJ) relaxations and vibrations, in the DFT code, 3 runs (3 to 15 atoms): 16 to 124 s each on 4 vCPUs (AMD EPYC).", "single points in four functionals, with PBE0's charges and bond orders, in the DFT code, 4 runs (3 to 15 atoms): 19 to 182 s each on 4 vCPUs (AMD EPYC).", "CCSD(T) in a triple-zeta basis, and MP2 in a quadruple-zeta one, in the DFT code, 2 runs (15 atoms): 56 to 63 s each on 16 vCPUs (AMD EPYC).", "CCSD(T) in a triple-zeta basis, and MP2 in a quadruple-zeta one, in the DFT code (3 atoms): 8 s on 4 vCPUs (AMD EPYC).", "CCSD(T) in a triple-zeta basis, and MP2 in a quadruple-zeta one, in the DFT code (12 atoms): 16 s on 8 vCPUs (AMD EPYC).", "search for the saddle point, with the learned potential OrbMol-v2 (15 atoms): 143 s on 4 vCPUs (AMD EPYC).", "PBE0-D3(BJ) saddle search and vibrations, in the DFT code (15 atoms): 128 s on 4 vCPUs (AMD EPYC)."]}